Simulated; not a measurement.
{"formula": "CsNaZnBr4", "space_group": "P2_1/m", "property": "refractive index and optical absorption", "method": {"name": "r²SCAN+rVV10 by independent particles, moved to HSE06's gap, without excitons, local fields, phonons or spin–orbit coupling", "program": "dft", "known_error": "In our tests on 54 crystals with direct gaps over 1.2 eV, it missed the refractive index measured below the gap by 3% on average, while Abbe numbers were about a quarter too high, and absorption near the edge was often only half the measured."}, "notes": ["The onsets rest on HSE06's gap, which is too narrow in such halides, and leave out excitons, which lower a real edge and so take back part of that error. In our tests on five, that gap lay from 1.5 eV under the measured edge of absorption to 0.3 above it.", "The remaining notes are on the crystal's structure and ground state.", "The gap of a halide in r²SCAN+rVV10 is typically 25 to 35% too narrow, by our tests."], "caution": "Some of these results are doubtful; see the notes after them.", "structure": {"cell": {"a": 6.749, "b": 7.41, "c": 9.635, "beta": 109.84}, "sites": [["Cs", "2e", 0.249, 0.25, 0.4362], ["Na", "2e", 0.2875, 0.25, 0.9531], ["Zn", "2e", 0.7039, 0.25, 0.822], ["Br", "2e", 0.8745, 0.25, 0.6396], ["Br", "2e", 0.9473, 0.25, 0.0663], ["Br", "4f", 0.4677, -0.0048, 0.7839]], "relaxed_in": "r²SCAN+rVV10", "starting_structure": "a calculated one from the Alexandria database"}, "values": {"refractive_index_at_long_wavelengths": 1.75, "electronic_permittivity": 3.06, "refractive_index_at_589_nm": 1.78, "refractive_index_at_589_nm_by_polarisation": {"along b": 1.77, "at 9° from a": 1.78, "nearly perpendicular to the ab plane": 1.79}, "birefringence_at_long_wavelengths": 0.018, "birefringence_at_589_nm": 0.018, "abbe_number": 34, "onset_of_direct_absorption_at_1_per_μm_eV": 5.02, "onset_above_band_gap_eV": 0.08, "onset_of_direct_absorption_at_10_per_μm_eV": 5.81, "direct_absorption_at_589_nm_per_μm": 0, "efficiency_of_an_ideal_solar_cell_0.5_μm_thick_by_direct_absorption_percent": 0.0}, "ground_state": {"method": "r²SCAN+rVV10", "program": "dft", "energy_above_hull_meV_per_atom": 15, "magnetic_order": "none"}, "notes_on_the_results": {"notes": ["Every transition is moved up by 0.66 eV, which makes the least direct gap 4.95 eV, as in HSE06. That is also its band gap.", "The transition across r²SCAN+rVV10's least direct gap, at Γ, is allowed: its Kane energy 2|p|²/m is 2.46 eV, as a mean over polarisations.", "Some polarisation reaches 1 per μm at 4.95 eV, and at 5.39 eV all of them do, a spread of 0.43 eV. The first polarisation lies along b and the last at 9° from c, 90° apart.", "Up to 12 eV, the mean ε₂, smoothed by 0.1 eV, has peaks of 2.0 at 6.7 eV, 5.2 at 8.3 eV and 3.4 at 11.6 eV.", "Spin–orbit coupling, which is left out, narrows the band gap by 0.09 eV, and may move the onsets by as much."]}, "run_times": {"this_property": ["HSE06 single point with band energies (14 atoms, 12 k-points, bands at 6 k-points): 15 s on 16 vCPUs (Intel Xeon).", "r²SCAN+rVV10 single point with independent-particle optics (14 atoms, 36 k-points, 137 bands, k·p interpolation between the k-points): 71 s on 4 vCPUs (Intel Xeon).", "r²SCAN+rVV10 single point with independent-particle optics (14 atoms, 36 k-points, 1 k-point for the optics, 38 empty bands): 43 s on 4 vCPUs (Intel Xeon).", "Together these used 12 vCPU-minutes."]}}